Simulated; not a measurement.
{"formula": "KUBr5", "space_group": "C2/c", "property": "orbital make-up of the electronic states", "method": {"name": "r²SCAN+U (U = 1 eV on uranium), with Löwdin's projections of the states", "program": "dft", "known_error": "We haven't tested it with a U on an f shell, and without a U another choice of orbitals often changes a share by 10 to 60% of itself, and typically moves a centre by 0.1 eV, or by 0.3 for an early metal's d and 0.7 for a metal's p."}, "notes": ["The DFT code projects the states on free atoms' orbitals, made orthogonal by Löwdin's method, and our own script averages over energy, so counts and shares are approximate.", "A shell's centre is the mean energy of the middle 80% of its filled states, over all its element's atoms, and its marks are the means around their 10% and 90% points. Its count includes its share of the bonds, so a formally empty shell has one too.", "Energies are from the valence-band top, and states are counted down to −12 eV, or −17 for K 3p, U 6d and Br 4p. A shell may have gaps between its marks, so its centre is a mean and needn't be a level. Weight in a distant band can pull a mark far out, and the centre too.", "The U lowers the filled states of the shell that it acts on and raises the empty ones, so these figures depend on its size.", "In reality the 5f states of U are much changed by spin–orbit coupling and by correlation, which are left out, so their figures are only a rough guide.", "The shares of the highest filled and the lowest empty state are means over any states that are degenerate with them. Those within 0.3 eV can differ, since a flatter band nearby can outweigh that state.", "The rest of the states lies in shells that aren't named, such as most elements' outer s, or in no orbital, as between the atoms. Most metals' empty p shells aren't projected on, so their neighbours' counts and shares take in part of that weight.", "The d shell of U is wide enough to take in part of the neighbours' states, so its weight in the filled states can be too high.", "These states are calculated without spin–orbit coupling, which would split Br 4p.", "The remaining notes are on the crystal's structure and ground state.", "The ground state's moments on uranium are the spins alone, without the orbital moments that spin–orbit coupling brings. The real moments on uranium, and their order, may be quite different, or they may vanish.", "In our tests on UO₂, CeO₂ and CeF₃, the gap in r²SCAN+U was about 1 to 3 eV too narrow (against the measured gaps in Chen and Kaltsoyannis, J. Phys. Chem. C 126, 11426, 2022; Lukens et al., Chemical Science, 2023; and Itoh et al., Journal of Luminescence, 2009).", "With spin–orbit coupling a gap in r²SCAN+U is usually too narrow, so it needn't be nearer the real one than the gap without.", "r²SCAN+U can choose the wrong magnetic order, or give one to a crystal that really has none."], "caution": "The crystal's structure or ground state is in some doubt; see the notes after the results.", "values": {"filled_shells": {"K 3p": {"electrons_per_atom": 6.0, "centre_eV": -12.56, "lower_mark_eV": -12.7, "upper_mark_eV": -12.5}, "U 6d": {"electrons_per_atom": 2.2, "centre_eV": null, "lower_mark_eV": null, "upper_mark_eV": -1.6}, "U 5f": {"electrons_per_atom": 2.8, "centre_eV": -0.58, "lower_mark_eV": -1.7, "upper_mark_eV": 0.0}, "Br 4p": {"electrons_per_atom": 5.3, "centre_eV": -1.64, "lower_mark_eV": -2.8, "upper_mark_eV": -0.7}}, "shares_within_0.3_eV_of_the_valence_band_top_percent": {"U 5f": 77, "Br 4p": 22, "the rest": 1}, "shares_within_0.3_eV_of_the_conduction_band_bottom_percent": {"U 5f": 88, "Br 4p": 11, "the rest": 1}, "shares_of_the_highest_filled_state_percent": {"U 5f": 69, "Br 4p": 30, "the rest": 1}, "shares_of_the_lowest_empty_state_percent": {"U 5f": 91, "Br 4p": 8, "the rest": 1}}, "structure": {"cell": {"a": 12.604, "b": 8.614, "c": 11.315, "beta": 113.63}, "sites": [["K", "4e", 0, 0.4712, 0.25], ["U", "4a", 0, 0, 0], ["Br", "4e", 0, 0.0782, 0.25], ["Br", "8f", 0.0873, 0.2948, 1.0042], ["Br", "8f", 0.2176, 0.1167, 0.6236]], "relaxed_in": "r²SCAN+U (U = 1 eV on uranium)", "starting_structure": "a calculated one from the Alexandria database"}, "ground_state": {"method": "r²SCAN+U", "program": "dft", "energy_above_hull_meV_per_atom": 39, "magnetic_order": "antiferromagnetic", "kind_of_order_is_decided_in_this_method": false}, "notes_on_the_results": {"notes": ["Part of U 6d lies far down, among the s bands, which pull its lower mark down to −13.9 eV, and can pull its centre too, which comes out at −3.94 eV, so neither is given as a value.", "The highest energy at which K 3p holds most of the states is −12.49 eV, and the next band begins 8.65 eV above that.", "The remaining notes are on the crystal's structure and ground state.", "The magnetic order is undecided, since the lowest states are too close to rank with confidence.", "The gap depends on the order: in r²SCAN+U and on the same k-points, another state, with a net moment of 2.0 μB per formula unit, has a gap that is 0.14 eV narrower.", "The electrons with a U may settle in several states, and this is the lowest that a search found in this cell."]}, "run_times": {"this_property": ["r²SCAN+U single point with density of states (14 atoms, 48 k-points, 384-point k-mesh for the density of states, spin-polarised): 2.3 min on 16 vCPUs (Intel Xeon)."]}}